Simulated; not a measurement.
{"formula": "Sr3Al2TiO9", "space_group": "P-3m1", "property": "Bader charges", "method": {"name": "r²SCAN, with Bader's analysis of the density", "program": "our DFT code", "known_error": "In our tests on over 100 crystals, our DFT code's and VASP's mean charges of an element differed by 0.01 e in the median, and by about 0.3 e at most, in perchlorates, where our DFT code's match a calculation with all the electrons."}, "notes": ["Sites are numbered by element in the order of the structure's list, and are given only where an element's atoms differ by 0.05 e or more.", "A Bader charge is not an oxidation state: in a salt it's usually smaller, and in an alloy it also counts how the atoms share the space.", "Our own script averages the atoms' charges, and gives any maximum of the density on a bond between two like atoms of a non-metal or metalloid to those atoms.", "Electrons between the atoms, as in an electride, count as an atom's unless the density has a maximum there.", "The remaining notes are on the crystal's structure and ground state.", "r²SCAN can give a metal moments that are too large, or that the real one lacks, and can choose the wrong order."], "caution": "The crystal's structure or ground state is in some doubt; see the notes after the results.", "structure": {"cell": {"a": 5.424, "c": 6.646}, "sites": [["Sr", "1a", 0, 0, 0], ["Sr", "2d", "1/3", "2/3", 0.3325], ["Al", "2d", "1/3", "2/3", 0.8362], ["Ti", "1b", 0, 0, 0.5], ["O", "3e", 0.5, 0, 0], ["O", "6i", 0.1691, 0.8309, 0.6701]], "relaxed_in": "r²SCAN", "starting_structure": "a calculated one from the Alexandria database"}, "values": {"mean_charges_e": {"Sr": 1.62, "Al": 2.6, "Ti": 2.33, "O": -1.38}, "charges_of_unlike_sites_e": {"O1": -1.41, "O2": -1.36}, "mean_basin_volumes_Å3": {"Sr": 14.9, "Al": 3.1, "Ti": 6.6, "O": 12.4}}, "ground_state": {"method": "r²SCAN", "program": "our DFT code", "energy_above_hull_meV_per_atom": 59, "magnetic_order": "ferromagnetic", "kind_of_order_is_decided_in_this_method": false}, "notes_on_the_results": {"notes": ["The remaining notes are on the crystal's structure and ground state.", "The magnetic order is undecided, since the lowest states are too close to rank with confidence.", "The ground state's Fermi level lies about 0.7 eV below a gap of about 3.1 eV, with 2 holes between them for every 15 atoms. The crystal's carriers and moments are those of holes in its anions' p bands. A functional without exact exchange spreads such holes too far, and so can a hybrid on the same symmetric structure. A real crystal would probably trap them, on single anions or in bonds between two, and not be a magnetic metal."]}, "run_times": {"this_property": ["Our DFT code, r²SCAN single point with Bader charges (15 atoms, 486 k-points, spin-polarised): 20 s on 16 vCPUs (AMD EPYC)."]}}